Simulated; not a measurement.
{"formula": "Y4ZnAl3", "space_group": "Imm2", "property": "magnetic ground state among collinear orders", "method": {"name": "r²SCAN", "program": "dft", "known_error": "On metals with no moment on V to Ni or in an f shell in our tests, it told rightly whether a magnet has a net moment or is an antiferromagnet in 4 of 7, gave moments to 7 of 18 that have no magnetic order, and made weak magnets' moments several times too large. Its competing phases and elements may have used any of our builds. Put on one zero, their energies agreed within 0.13 meV per atom in nine of ten, but about one magnetic run in fifty ended in another state."}, "notes": ["The moments are spins alone, and a site's is that within a sphere whose radius is about 0.4 of its atom's shortest bond.", "A label such as Y1 counts that element's sites, in the structure's order.", "The polarisation is averaged over about 0.1 eV."], "caution": "Some of these results are doubtful; see the notes after them.", "structure": {"cell": {"a": 4.052, "b": 4.398, "c": 22.444}, "sites": [["Y", "2a", 0, 0, 0], ["Y", "2a", 0, 0, 0.3951], ["Y", "2b", 0, 0.5, 0.1458], ["Y", "2b", 0, 0.5, 0.7533], ["Zn", "2a", 0, 0, 0.5384], ["Al", "2a", 0, 0, 0.8599], ["Al", "2b", 0, 0.5, 0.2873], ["Al", "2b", 0, 0.5, 0.6079]], "relaxed_in": "r²SCAN", "starting_structure": "a calculated one, made by putting other elements into a structure from the Materials Project or the Crystallography Open Database and relaxing it with the learned potential PET-OMat"}, "values": {"magnetic_order": "ferromagnetic", "kind_of_order_is_decided_in_this_method": false, "net_moment_μB_per_formula_unit": 1.15, "magnetisation_T": 0.067, "site_moments_μB": {"Y1": 0.12, "Y2": 0.08, "Y3": 0.12, "Y4": 0.1}, "spin_polarisation_at_fermi_level_percent": 34, "list_of_orders": [{"order": "parallel spins", "energy_meV_per_magnetic_atom": 0}, {"order": "no moments", "energy_meV_per_magnetic_atom": 13.0}]}, "ground_state": {"method": "r²SCAN", "program": "dft", "energy_above_hull_meV_per_atom": 24}, "notes_on_the_results": {"notes": ["By their coarse meshes of k-points, the list's energies can be several meV off.", "The magnetic order is undecided, since a rougher run with opposed spins, which are slight within the atomic spheres, ended near or below parallel spins and wasn't followed up. The values are for the lowest of the other states. DFT often gives a metal weak moments that the real one lacks, so this one's may not be real.", "No state is clearly lower than this one, of those found from seven collinear starts. The list's distances and energies, per Y, are from rougher runs with fewer k-points, on the structure relaxed from parallel spins. With the two compared states relaxed and with the full k-points, the best other state lies 12.8 meV per Y higher. One rougher run, whose opposed spins are slight within the atomic spheres, ended 3.8 meV per Y above parallel spins, and isn't counted among the other states. So parallel spins may lead by less or not at all."]}}